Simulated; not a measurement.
{"title": "Selective deposition: binding and first reactions of RuO₄ [ruthenium tetroxide] on β-Si₃N₄(0001) with 6.0 OH and 6.0 NH per nm²", "notation": "A star marks what is bound to the surface.", "series": [{"series": "Selective deposition: RuO₄ [ruthenium tetroxide] on each surface", "what_changes": "the surface"}, {"series": "Selective deposition: each precursor on β-Si₃N₄(0001) with 6.0 OH and 6.0 NH per nm²", "what_changes": "the precursor"}], "method": {"slab": "The slab was cut from the bulk crystal, with five atomic planes. Its lowest layers are held at the bulk's places, and their cut bonds are capped with H. Its top was annealed with the learned potential PET-MAD-S 1.6, and r²SCAN+rVV10 then chose among several forms. For this record DFT relaxed all but the 60 held atoms of the slab's 150 (Si₄₅N₆₀H₃₆O₉), in a periodic cell of 13.16 by 13.16 Å at 120° (1.50 nm²) that is 25 Å high.", "dft": "Plane-wave PAW DFT, with a cutoff of 540 eV (around which the plane waves fade out), the Γ point alone, Gaussian smearing of 0.01 eV and a dipole correction. Each gas is one molecule in a box, at the same cutoff. Structures were converged on r²SCAN+rVV10's own forces, to 0.03 eV/Å unless a doubt says otherwise, by our optimiser, in which a learned potential only chooses the next point. Each energy is then a single point with a search for lower electronic states, magnetic ones included. The values in HSE06-D3(BJ), optB88-vdW and rev-vdW-DF2 are such single points on r²SCAN+rVV10's structures, and not those methods' own minima or saddles. ωB97M-V was run only where r²SCAN+rVV10 gives the slab a gap of over 1.2 eV in all the states concerned.", "search_for_poses": "Poses of the whole molecule were proposed by the learned potential PET-MAD-S 1.6.0 and another learned potential, from 208 starts and by brief heating. DFT relaxed 6 of the lowest. The bound state is the lowest that stayed whole, of those and of the reactions' own starts, and a lower one may exist.", "search_for_reactions": "The sorts of reaction were chosen by rule, from the molecule's groups and the face's sites. Each was searched with the potential PET-MAD (PET-MAD-S 1.6, learned from r²SCAN without spin), with D3(BJ) added, from many docked starts at a few sites of each kind and from the lowest poses, by climbing from half-made bonds and by driving them. A second search with a learned potential proposed further paths. DFT followed the likeliest paths of the likeliest sorts, going by their tops and by how firmly their products are held. A product is its own path's, and a lower one may lie at another site. A saddle has a negative curvature in DFT, and was followed down on both sides. No barrier was searched for between the gas, the bound state and a path's own start. A lower path, or another reaction altogether, may exist.", "warnings": "The optimiser's points go through the program's interface for dynamics, which can warn of a trajectory's energy whenever the search jumps to an unrelated structure. A real change of electronic state at a given structure shows against its single point, and is then listed as a doubt.", "states": "All of these are r²SCAN+rVV10's, unless a key names another method. An atom's number is its place in the cell, and a bonded neighbour is any atom within about 1.3 times the sum of the covalent radii, which at a saddle can be a mere contact. Energies count from the surface before the step, with any arriving gas far away. An imaginary wavenumber is from DFT's curvature along a direction that the optimiser's model gave, so its size is a lower limit. Atoms' moments are Hirshfeld's. A slab's gap and edges are those of the whole thin slab at its k-points, surface states and underside included, so they aren't the material's own. Where a molecule has no bound empty level, its LUMO is a state of its box. The dipole is the whole cell's, and is positive where its positive end is on top. Lists of vibrations hold the other atoms still, and so can give a smaller imaginary one. Positions are those of the molecule and the atoms that hold it, with the vacuum along +z."}, "known_errors": ["This method's transition states missed our check against measurements: r²SCAN+rVV10 put 18 of 19, mostly of small molecules on silicon and metals, lower against the gas than experiments do, and was off by 0.38 eV on average (76% of their mean size, or 3.7 decades in a rate at 250 °C), and rev-vdW-DF2 by 0.30 eV (59%). A second check judged r²SCAN+rVV10's mean errors by pass marks that we fixed beforehand. Its measurements are mostly of small molecules, and its desorptions mostly of weakly bound ones, near 200 K. The 55 free-energy barriers to desorption from metals were 22% off, mostly too high, which passes, but is no better than guessing one value for all (rev-vdW-DF2 was 30% off, mostly too low, and misses). Without Au and Ag r²SCAN+rVV10's error is 32%, which would miss. The 31 on bare oxides and graphite were 18% off, which passes (rev-vdW-DF2 was 29% off, and misses). The 20 prefactors of desorption were 1.5 decades off, mostly too high, which only just passes, but is no better than guessing one value for all. The 16 free-energy barriers to a first reaction on metals were 26% off, mostly too low, which misses (rev-vdW-DF2 was 26% off, mostly too low, and misses). The 14 free-energy barriers to a layer's decomposition on metals were 51% off, mostly too high, which misses, and is no better than guessing one value for all (rev-vdW-DF2 was 50% off, and misses). The worst was four times too high, in a perfect layer that left its fragments no free site, and 3 more layers gave no value. The 10 chances that a precursor reacts at a collision were 4.2 decades off, too high in 8, which misses, and is no better than guessing one value for all (rev-vdW-DF2 was 4.0 decades off, too high in 8, and misses). About half of those references are our estimates from the dose that saturates a face, whereas the calculation is for its best site. The 12 chances that H₂ or CH₄ reacts at a collision with a metal were 1.6 decades off, too high in 12, which passes (rev-vdW-DF2 was 1.0 decades off, too high in 10, and passes). The 43 full layers' densities were 27% off, which misses. On metals the outcome was right for 42 of 43 molecules that react on heating, and 18 of 27 that leave whole, which misses. Another 5 of its slowest cases hadn't ended. No rate was checked for a precursor of Mo, Ru or Hf, on a native oxide, or for any precursor on a layer.", "In r²SCAN+rVV10, 39 bound states moved by 0.02 eV on average (1% of the binding), and by 0.2 eV at most. The tops of 34 fastest reactions moved by 0.11 eV (11% of the barrier): four were lower by 0.1 to 0.5 eV, and three were higher, the worst by 0.8 and 1.2 eV. Once a slower reaction's top fell by 0.5 eV, which made it the fastest. Both searches share their potentials and their rules for sites, so they can miss the same path.", "Outside the rates, energies are electronic ones, extrapolated to no smearing, with no zero-point, thermal or entropy terms and no spin–orbit coupling. They hold for this slab and coverage, and the slab's size wasn't varied for this case.", "The face is one ideal slab, without steps, defects or impurities other than any that its description names, and it carries one such molecule in each cell.", "These are calculated steps on ideal slabs, and no forecast of whether or where a film grows, even where the methods agree. A rule that we built on such steps called 22 of 50 published cases of selective deposition rightly (44%), where always saying “no selectivity” gets 25.", "The hydroxylated Si₃N₄ slab isn't in its lowest form. The values here count from the slab as it was prepared, unless they say otherwise."], "binding": {"value": {"quantity": "adsorption energy, which is negative where it binds. With its sign turned it's the barrier to desorption, if none lies in the way of adsorption", "eV": {"r²SCAN+rVV10": -0.49, "HSE06-D3(BJ)": -0.5, "optB88-vdW": -0.47, "rev-vdW-DF2": -0.33}, "agreement": "The slab's 4 methods with dispersion agree on the sign, and span 0.17 eV, or 35% of r²SCAN+rVV10's value."}, "relaxed_poses_above_the_lowest_in_r²SCAN+rVV10_eV": "0.00, 0.00, 0.02, 0.02, 0.03, 0.09. These are the relaxations' own energies, before any search for a lower magnetic state.", "held_by": "no bond or hydrogen bond, going by distances", "shortest_distances_Å": {"its Ru to the face's O": 3.2}, "states": {"the surface alone": {"bonded_neighbours_Å": {"H130": "N97 1.02", "O141": "H144 0.97, Si90 1.63"}, "bader_charges_e": {"H130": 0.42, "O141": -1.46}, "gap_eV": {"r²SCAN+rVV10": 4.69, "HSE06-D3(BJ)": 5.07}, "band_edges_from_the_vacuum_eV": {"r²SCAN+rVV10": {"highest_filled": -6.61, "lowest_empty": -1.92}, "HSE06-D3(BJ)": {"highest_filled": -7.25, "lowest_empty": -2.17}}, "dipole_e_Å": -1.2}, "the free molecule": {"bonded_neighbours_Å": {"Ru151": "O155 1.68, O152 1.68, O154 1.68, O153 1.68", "O152": "Ru151 1.68"}, "bader_charges_e": {"Ru151": 2.42, "O152": -0.61}, "homo_lumo_gap_eV": {"r²SCAN+rVV10": 3.5, "HSE06-D3(BJ)": 4.49}}, "the bound molecule": {"bonded_neighbours_Å": {"H130": "N97 1.02", "O141": "H144 0.97, Si90 1.63", "Ru151": "O154 1.68, O153 1.68, O155 1.68, O152 1.69", "O152": "Ru151 1.69"}, "bader_charges_e": {"H130": 0.43, "O141": -1.47, "Ru151": 2.43, "O152": -0.67, "sum over the atoms from the gas": -0.02}, "gap_eV": {"r²SCAN+rVV10": 0.55, "HSE06-D3(BJ)": 1.36}, "dipole_e_Å": -1.14}}, "vibrations": {"method": "r²SCAN+rVV10, harmonic, with imaginary wavenumbers written as negative", "moving_atoms": "O4Ru", "zero_point_energy_less_the_reactants_eV": 0.02, "wavenumbers_per_cm": [990, 986, 972, 952, 364, 362, 359, 338, 337, 89, 86, 57, 43, 26, 18]}, "positions_Å": "Si90 3.89 -3.59 13.02; N97 6.41 -1.38 12.97; H130 6.09 -0.67 13.64; O141 4.37 -2.73 14.33; H144 5.28 -2.40 14.22; Ru151 3.73 -0.53 16.55; O152 4.49 0.03 15.14; O153 4.67 -1.71 17.28; O154 3.53 0.75 17.62; O155 2.22 -1.15 16.15"}, "reactions": [{"sort": "addition of the face's O–H to its oxo ligand", "equation": "O–H* + RuO₄ → O–RuO₃(OH)*", "reacting_bonds": {"where_the_path's_search_began": "at an OH bonded to one Si, with that group's own hydrogen", "bonds_to_form": ["H149–O154", "Ru151–O146"], "bonds_to_break": ["O146–H149"]}, "outcome": "One saddle was found on the path. The product has a lower form, which a learned potential found and DFT relaxed, and the way to it wasn't calculated. The reaction energy is that form's.", "values": [{"quantity": "barrier, from the bound molecule to the highest saddle", "eV": {"r²SCAN+rVV10": 1.29, "HSE06-D3(BJ)": 1.55, "optB88-vdW": 1.19, "rev-vdW-DF2": 1.18}, "agreement": "The slab's 4 methods with dispersion span 0.37 eV, or 29% of r²SCAN+rVV10's value."}, {"quantity": "energy of the highest saddle, from the reactants apart", "eV": {"r²SCAN+rVV10": 0.8, "HSE06-D3(BJ)": 1.06, "optB88-vdW": 0.73, "rev-vdW-DF2": 0.85}, "agreement": "The slab's 4 methods with dispersion agree on the sign, and span 0.33 eV, or 41% of r²SCAN+rVV10's value."}, {"quantity": "reaction energy with all the products on the surface, from the reactants apart", "eV": {"r²SCAN+rVV10": 0.48, "HSE06-D3(BJ)": 0.69, "optB88-vdW": 0.46, "rev-vdW-DF2": 0.63}, "agreement": "The slab's 4 methods with dispersion agree on the sign, and span 0.23 eV, or 48% of r²SCAN+rVV10's value."}], "notes": ["HSE06-D3(BJ)'s values are less sure, since the program warned of the saddle (gap may close).", "In HSE06-D3(BJ) the atoms' moments differ much from r²SCAN+rVV10's in the path's end."], "states": [{"state": "the path's start", "is": "a minimum", "energy_eV": -0.44, "lengths_Å": {"H149–O154": 3.08, "Ru151–O146": 3.01, "O146–H149": 0.97}, "bonded_neighbours_Å": {"O146": "H149 0.97, Si92 1.64", "H149": "O146 0.97", "Ru151": "O152 1.68, O153 1.68, O154 1.68, O155 1.69", "O154": "Ru151 1.68"}, "bader_charges_e": {"O146": -1.47, "H149": 0.62, "Ru151": 2.44, "O154": -0.6, "sum over the atoms from the gas": -0.03}, "gap_eV": {"r²SCAN+rVV10": 0.8, "HSE06-D3(BJ)": 1.61}, "dipole_e_Å": -1.18}, {"state": "the saddle", "is": "a saddle", "energy_eV": 0.8, "lengths_Å": {"H149–O154": 1.08, "Ru151–O146": 2.34, "O146–H149": 1.39}, "angles_deg": {"O146–H149–O154": 137, "H149–O146–Ru151": 64}, "imaginary_wavenumber_per_cm": 502, "bonded_neighbours_Å": {"O146": "Si92 1.61, Ru151 2.34", "H149": "O154 1.08", "Ru151": "O152 1.68, O153 1.68, O155 1.69, O154 1.81, O146 2.34", "O154": "H149 1.08, Ru151 1.81"}, "bader_charges_e": {"O146": -1.48, "H149": 0.64, "Ru151": 2.4, "O154": -0.88, "sum over the atoms from the gas": -0.19}, "moments_muB": {"cell": 0.0, "Ru151": -0.11}, "gap_eV": {"r²SCAN+rVV10": 0.02, "HSE06-D3(BJ)": 0.06}, "dipole_e_Å": -1.23}, {"state": "the path's end", "is": "a minimum", "energy_eV": 0.59, "lengths_Å": {"H149–O154": 0.97, "Ru151–O146": 2.01, "O146–H149": 1.97}, "bonded_neighbours_Å": {"O146": "Si92 1.62, Ru151 2.01", "H149": "O154 0.97", "Ru151": "O152 1.68, O155 1.68, O153 1.69, O154 1.91, O146 2.01", "O154": "H149 0.97, Ru151 1.91"}, "bader_charges_e": {"O146": -1.4, "H149": 0.6, "Ru151": 2.44, "O154": -0.94, "sum over the atoms from the gas": -0.16}, "gap_eV": {"r²SCAN+rVV10": 0.27, "HSE06-D3(BJ)": 0.85}, "dipole_e_Å": -1.27}, {"state": "the settled product", "bonded_neighbours_Å": {"O146": "Si92 1.64, Ru151 1.98", "H149": "O154 0.98", "Ru151": "O155 1.68, O152 1.68, O153 1.69, O154 1.95, O146 1.98", "O154": "H149 0.98, Ru151 1.95"}, "bader_charges_e": {"O146": -1.34, "H149": 0.6, "Ru151": 2.42, "O154": -1.03}, "gap_eV": {"r²SCAN+rVV10": 0.18, "HSE06-D3(BJ)": 0.6}, "dipole_e_Å": -1.13}], "vibrations_at_its_top": {"method": "r²SCAN+rVV10, harmonic, with imaginary wavenumbers written as negative", "moving_atoms": "HO5Ru", "zero_point_energy_less_the_reactants_eV": -0.08, "wavenumbers_per_cm": [2092, 1043, 1030, 968, 942, 935, 789, 605, 385, 360, 339, 332, 287, 246, 168, 116, 90, 37, 26, 23, -473]}, "positions_Å": {"the saddle": "Si92 7.71 1.36 13.04; O146 6.72 1.30 14.31; H149 6.22 2.21 15.24; Ru151 6.91 0.65 16.55; O152 8.55 0.60 16.21; O153 6.78 0.59 18.22; O154 6.10 2.25 16.31; O155 6.09 -0.70 15.97", "the settled product": "Si92 7.74 1.32 12.98; O146 6.73 1.21 14.27; H149 6.27 3.16 14.23; Ru151 7.00 1.88 16.11; O152 8.54 1.18 16.09; O153 7.16 3.03 17.34; O154 6.56 3.50 15.11; O155 5.82 0.83 16.67"}}, {"sort": "addition of the face's N–H to its oxo ligand", "equation": "N–H* + RuO₄ → N–RuO₃(OH)*", "reacting_bonds": {"where_the_path's_search_began": "at an NH bonded to two Si, with that group's own hydrogen", "bonds_to_form": ["H130–O154", "Ru151–N97"], "bonds_to_break": ["N97–H130"]}, "outcome": "One saddle was found on the path.", "doubts": ["Some of these results are doubtful; see the notes after them."], "values": [{"quantity": "barrier, from the bound molecule to the highest saddle", "eV": {"r²SCAN+rVV10": 2.24, "HSE06-D3(BJ)": 2.46, "optB88-vdW": 2.19, "rev-vdW-DF2": 2.25}, "agreement": "The slab's 4 methods with dispersion span 0.27 eV, or 12% of r²SCAN+rVV10's value."}, {"quantity": "energy of the highest saddle, from the reactants apart", "eV": {"r²SCAN+rVV10": 1.74, "HSE06-D3(BJ)": 1.97, "optB88-vdW": 1.72, "rev-vdW-DF2": 1.93}, "agreement": "The slab's 4 methods with dispersion agree on the sign, and span 0.25 eV, or 14% of r²SCAN+rVV10's value."}, {"quantity": "reaction energy with all the products on the surface, from the reactants apart", "eV": {"r²SCAN+rVV10": 1.17, "HSE06-D3(BJ)": 1.54, "optB88-vdW": 1.24, "rev-vdW-DF2": 1.4}, "agreement": "The slab's 4 methods with dispersion agree on the sign, and span 0.37 eV, or 32% of r²SCAN+rVV10's value."}], "notes": ["In HSE06-D3(BJ) the atoms' moments differ much from r²SCAN+rVV10's in the path's end."], "states": [{"state": "the saddle", "is": "a saddle", "energy_eV": 1.74, "lengths_Å": {"H130–O154": 1.02, "Ru151–N97": 2.9, "N97–H130": 1.68}, "angles_deg": {"N97–H130–O154": 148, "H130–N97–Ru151": 51}, "imaginary_wavenumber_per_cm": 158, "bonded_neighbours_Å": {"N97": "Si86 1.70, Si70 1.70", "H130": "O154 1.02", "Ru151": "O153 1.69, O155 1.70, O152 1.70, O154 1.87, O141 2.31", "O154": "H130 1.02, Ru151 1.87"}, "bader_charges_e": {"N97": -2.06, "H130": 0.61, "Ru151": 2.34, "O154": -0.97, "sum over the atoms from the gas": -0.53}, "moments_muB": {"cell": 0.0, "Ru151": -0.33, "N97": 0.24, "O155": -0.22}, "gap_eV": {"r²SCAN+rVV10": 0.13, "HSE06-D3(BJ)": 0.64}, "dipole_e_Å": -1.06, "other_bonds_since_the_reactants": "O141–Ru151 formed"}, {"state": "the path's end", "is": "a minimum", "energy_eV": 1.17, "lengths_Å": {"H130–O154": 0.97, "Ru151–N97": 2.17, "N97–H130": 2.33}, "bonded_neighbours_Å": {"N97": "Si86 1.73, Si70 1.74, Ru151 2.17", "H130": "O154 0.97", "Ru151": "O155 1.69, O153 1.69, O152 1.71, O154 1.98, O141 2.19, N97 2.17", "O154": "H130 0.97, Ru151 1.98"}, "bader_charges_e": {"N97": -2.02, "H130": 0.58, "Ru151": 2.41, "O154": -1.04, "sum over the atoms from the gas": -0.4}, "gap_eV": {"r²SCAN+rVV10": 0.35, "HSE06-D3(BJ)": 1.04}, "dipole_e_Å": -1.13, "other_bonds_since_the_reactants": "O141–Ru151 formed"}], "notes_on_the_results": {"doubts": ["Another proposed path, which might be lower, came to nothing in DFT. The path has a hump, at which no saddle was found."]}}], "rates": {"about": "Rates are by transition-state theory, from each named method's energies on r²SCAN+rVV10's structures, with a value for each temperature. The spread is the range of the methods' logarithms. rev-vdW-DF2 and optB88-vdW are close kin, so their agreement shows little. Gases are ideal, with their translation, rigid rotation, symmetry number and spin. Calculated vibrations are r²SCAN+rVV10's harmonic ones, of the whole molecule and of the surface's light atoms that it engages. A small imaginary one counts as real, and any under 50 cm⁻¹ is raised to that. Estimated vibrations come from a rule of ours, which turns a gas's rigid motions into soft vibrations and is fitted to calculated ones, so their prefactors are only typical ones. On 919 calculated states, most of them outside that fit, it misses the free energy's thermal part by 12% on average (about 13-fold in a rate at 280 °C), and by far more with bulky ligands, so it's shifted to match a like calculated state where there is one. Every site is taken to cover 0.2 nm², to match the calculated one, to ignore its neighbours and to trap each molecule that strikes it while it's empty. Desorption follows from that by detailed balance. “At once” marks a constant over kT/h, about 10¹³ s⁻¹, where this theory fails and no spread is given. A reaction's rate is how fast an unreacted site is converted for good, if that were its only reaction. A product can fall back until its by-product leaves, or until a further step uses it up, which is assumed to take a second. Only the time that a site spends unreacted is counted, so a rate can exceed that step's. The rate includes the wait for a molecule, so it can't exceed the collisions, and methods that all reach that limit may still differ on the barrier. Tunnelling, other conformers and a weakly bound molecule's free gliding are left out, so the spread isn't the whole error. These are single steps on an ideal face, and not rates of growth.", "celsius": [150, 250, 350, 450], "gas_pressure_Pa": 10, "log10_collisions_with_a_site_per_second": [4.3, 4.3, 4.2, 4.2], "the_whole_molecule": {"vibrations": "calculated", "entropy_of_adsorption_J_per_mol_K_at_250_C_and_1_bar": -140, "desorption": {"log10_prefactor_per_second_at_250_C": 15.4, "arrhenius_activation_energy_eV_at_250_C": {"r²SCAN+rVV10": 0.38, "optB88-vdW": 0.36, "HSE06-D3(BJ)": 0.38}, "log10_rate_constant_per_second": {"r²SCAN+rVV10": [10.8, 11.7, 12.3, 12.7], "rev-vdW-DF2": [12.8, "at once", "at once", "at once"], "optB88-vdW": [11.1, 11.9, 12.5, 12.8], "HSE06-D3(BJ)": [10.8, 11.7, 12.2, 12.6], "spread": [2.0, null, null, null]}}, "log10_share_of_sites_taken_if_it_did_not_react": {"r²SCAN+rVV10": [-6.5, -7.5, -8.1, -8.5], "rev-vdW-DF2": [-8.5, -9.0, -9.4, -9.6], "optB88-vdW": [-6.8, -7.7, -8.2, -8.6], "HSE06-D3(BJ)": [-6.5, -7.4, -8.0, -8.5], "spread": [2.0, 1.6, 1.4, 1.1]}}, "reactions": [{"equation": "O–H* + RuO₄ → O–RuO₃(OH)*", "note": "By r²SCAN+rVV10 at 150 °C its product mostly falls back, so its rate rests on the assumed further step, and would be higher if that is quicker.", "vibrations": "calculated", "over_its_transition_state_from_the_bound_molecule": {"log10_prefactor_per_second_at_250_C": 12.3, "arrhenius_activation_energy_eV_at_250_C": {"r²SCAN+rVV10": 1.2, "rev-vdW-DF2": 1.09, "optB88-vdW": 1.1, "HSE06-D3(BJ)": 1.46}, "log10_rate_constant_per_second": {"r²SCAN+rVV10": [-2.0, 0.7, 2.6, 3.9], "rev-vdW-DF2": [-0.7, 1.8, 3.5, 4.7], "optB88-vdW": [-0.9, 1.7, 3.4, 4.6], "HSE06-D3(BJ)": [-5.1, -1.8, 0.5, 2.1], "spread": [4.4, 3.6, 3.0, 2.6]}}, "log10_reverse_rate_constant_per_second": {"r²SCAN+rVV10": [10.5, 11.0, 11.3, 11.6], "rev-vdW-DF2": [11.6, 11.9, 12.1, 12.2], "optB88-vdW": [11.1, 11.5, 11.8, 12.0], "HSE06-D3(BJ)": [9.9, 10.5, 11.0, 11.3], "spread": [1.7, 1.4, 1.1, 0.9]}, "log10_rate_of_first_reaching_its_product_per_site_per_second": {"r²SCAN+rVV10": [-8.5, -6.7, -5.5, -4.6], "rev-vdW-DF2": [-9.1, -7.2, -5.9, -4.9], "optB88-vdW": [-7.6, -6.0, -4.9, -4.0], "HSE06-D3(BJ)": [-11.6, -9.2, -7.5, -6.3], "spread": [4.0, 3.2, 2.6, 2.3]}, "log10_rate_per_site_per_second_if_it_were_the_only_reaction": {"r²SCAN+rVV10": [-19.0, -17.7, -16.8, -16.2], "rev-vdW-DF2": [-20.7, -19.1, -18.0, -17.2], "optB88-vdW": [-18.7, -17.5, -16.6, -16.0], "HSE06-D3(BJ)": [-21.5, -19.7, -18.5, -17.6], "spread": [2.8, 2.2, 1.9, 1.6]}}, {"equation": "N–H* + RuO₄ → N–RuO₃(OH)*", "note": "By r²SCAN+rVV10 at 150 °C its product mostly falls back, so its rate rests on the assumed further step, and would be higher if that is quicker.", "vibrations": "calculated and estimated", "over_its_transition_state_from_the_bound_molecule": {"log10_prefactor_per_second_at_250_C": 12.3, "log10_rate_constant_per_second": {"r²SCAN+rVV10": [-13.2, -8.4, -5.1, -2.7], "rev-vdW-DF2": [-13.5, -8.5, -5.2, -2.8], "optB88-vdW": [-12.7, -7.9, -4.7, -2.3], "HSE06-D3(BJ)": [-16.0, -10.6, -6.9, -4.2], "spread": [3.3, 2.7, 2.2, 1.9]}}, "log10_rate_per_site_per_second_if_it_were_the_only_reaction": {"r²SCAN+rVV10": [-27.2, -24.4, -22.4, -21.0], "rev-vdW-DF2": [-29.9, -26.5, -24.2, -22.5], "optB88-vdW": [-28.0, -25.0, -23.0, -21.5], "HSE06-D3(BJ)": [-31.6, -27.9, -25.4, -23.5], "spread": [4.4, 3.5, 3.0, 2.5]}}]}, "notes_on_the_results": {"doubts": ["The crystal's own narrow channels run straight through the slab, to its held back. Its lowest empty level lies at its back."]}, "run_times": ["placing of the adsorbate's starts, by geometry alone: 3 s on 4 vCPUs (Intel Xeon).", "relaxations with a learned potential, and not DFT, 2 runs (155 atoms): 2 to 28 s each on one shared H100.", "anneals by molecular dynamics, and relaxations with a learned potential, and not DFT, 3 runs (155 atoms): 28 to 53 s each on one shared H100.", "search for poses with the learned potential PET-MAD-S 1.6.0 and D3 (155 atoms): 2,112 s on 16 vCPUs (AMD EPYC).", "r²SCAN+rVV10 relaxation, with the learned potential PET-MAD choosing the steps, 11 runs (150 to 155 atoms): 35 to 178 s each on 16 vCPUs (AMD EPYC).", "r²SCAN+rVV10 single point, with a search for lower electronic states, 18 runs (150 to 155 atoms): 57 to 423 s each on 16 vCPUs (AMD EPYC, Intel Xeon).", "r²SCAN+rVV10 relaxation of a molecule in the DFT code, with the learned potential PET-MAD choosing the steps (5 atoms): 27 s on 8 vCPUs (AMD EPYC).", "r²SCAN+rVV10 single point of a molecule in the DFT code, with a search for lower electronic states (5 atoms): 35 s on 8 vCPUs (AMD EPYC).", "search for the step's paths with the learned potential PET-MAD and D3(BJ), 2 runs (155 atoms): 3,258 to 6,526 s each on 16 vCPUs (AMD EPYC).", "first guesses at the step's saddles with the learned potential PET-MAD and D3(BJ), 2 runs (155 atoms): 608 to 823 s each on 16 vCPUs (AMD EPYC).", "searches for saddles and their ends with a learned potential, and not DFT, 6 runs (155 atoms): 25 to 262 s each on one shared H100.", "turning groups about their bonds, with no energies, 2 runs: 2 s each on 4 vCPUs (AMD EPYC).", "checks of the proposed structures with the learned potential PET-MAD and D3(BJ), 2 runs (155 atoms): 371 to 560 s each on 8 vCPUs (AMD EPYC).", "r²SCAN+rVV10 search for saddles and their ends in the DFT code, with the learned potential PET-MAD choosing the steps, 4 runs (155 atoms): 1,969 to 16,164 s each on 16 vCPUs (AMD EPYC).", "rev-vdW-DF2 single point, with a search for lower electronic states, 3 runs (150 to 155 atoms): 57 to 97 s each on 16 vCPUs (AMD EPYC).", "optB88-vdW single point, with a search for lower electronic states, 3 runs (150 to 155 atoms): 50 to 123 s each on 16 vCPUs (AMD EPYC).", "HSE06-D3(BJ) single point, with a search for lower electronic states, 3 runs (150 to 155 atoms): 16 to 36 s each on one H200.", "rev-vdW-DF2 single point of a molecule in the DFT code, with a search for lower electronic states (5 atoms): 14 s on 8 vCPUs (AMD EPYC).", "optB88-vdW single point of a molecule in the DFT code, with a search for lower electronic states (5 atoms): 13 s on 8 vCPUs (AMD EPYC).", "HSE06-D3(BJ) single point of a molecule in the DFT code, with a search for lower electronic states (5 atoms): 16 s on 8 vCPUs (AMD EPYC).", "rev-vdW-DF2 single points on 3 structures in the DFT code, with a search for lower electronic states, 2 runs (155 atoms): 302 to 643 s each on 16 vCPUs (AMD EPYC, Intel Xeon).", "optB88-vdW single points on 3 structures in the DFT code, with a search for lower electronic states, 2 runs (155 atoms): 361 to 371 s each on 16 vCPUs (AMD EPYC, Intel Xeon).", "HSE06-D3(BJ) single points on 3 structures in the DFT code, with a search for lower electronic states, 2 runs (155 atoms): 69 to 75 s each on one H200.", "r²SCAN+rVV10 force constants by finite differences in the DFT code, 5 runs (150 to 155 atoms): 157 to 1,753 s each on 16 vCPUs (AMD EPYC).", "r²SCAN+rVV10 force constants by finite differences in the DFT code (5 atoms): 96 s on 8 vCPUs (AMD EPYC)."]}